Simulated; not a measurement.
{"formula": "NaFe3O5", "space_group": "Pnnm", "property": "magnetic ordering temperature, exchange couplings and magnons", "method": {"name": "r²SCAN linear response, with a classical Monte Carlo", "program": "The DFT code and UppASD 6.0.2"}, "notes": ["These values belong to the calculated collinear order, which may well not be the real one, and another order would have others.", "The spins are turned slightly, with all the electrons free to relax, and the energy is mapped on E = −Σ J e·e over pairs of unit vectors, so a positive J favours parallel spins.", "The response leaves out the U with which the crystal was relaxed.", "The model leaves out anisotropy, which can hold a collinear order against a small gain.", "The Curie–Weiss temperature is much rougher than an ordering temperature, and can have the wrong sign where couplings compete.", "A coupling's neighbours are the number of such pairs that an atom of its first site has, on average.", "With the same couplings, quantum spins S would have mean-field and Curie–Weiss temperatures (S + 1)/S times as large as these classical ones.", "An element's sites are numbered as they come in the structure.", "The remaining notes are on the crystal's structure and ground state.", "In our tests on oxides, the gap in r²SCAN with a U missed measured ones by 0.5 eV on average, and was about as often too wide as too narrow.", "r²SCAN+U can choose the wrong magnetic order, or give one to a crystal that really has none."], "caution": "Some of these results are doubtful; see the notes after them.", "structure": {"cell": {"a": 10.299, "b": 12.552, "c": 3.015}, "sites": [["Na", "4g", 0.0205, 0.2381, 0], ["Fe", "2a", 0, 0, 0], ["Fe", "2d", 0, 0.5, 0.5], ["Fe", "4g", 0.2213, 0.6194, 0], ["Fe", "4g", 0.2612, 0.3628, 0], ["O", "4g", 0.1269, 0.4632, 0], ["O", "4g", 0.1641, 0.0797, 0], ["O", "4g", 0.2748, 0.7739, 0], ["O", "4g", 0.4118, 0.141, 0], ["O", "4g", 0.4328, 0.4029, 0]], "relaxed_in": "r²SCAN+U (U = 2.5 eV on Fe)", "starting_structure": "a calculated one from the Materials Project"}, "values": {"neel_temperature_K": null, "mean_field_temperature_K": null, "curie_weiss_temperature_K": -1230, "model_keeps_the_order": false, "magnon_bandwidth_meV": null, "mean_spins_with_what_they_induce_μB": {"Fe1": 4.62, "Fe2": 4.68, "Fe3": 4.77, "Fe4": 4.71}, "chief_couplings": [{"pair": "Fe1–Fe1", "distance_Å": 3.01, "neighbours": 2, "spins": "parallel", "J_meV": -5.6}, {"pair": "Fe2–Fe2", "distance_Å": 3.01, "neighbours": 2, "spins": "parallel", "J_meV": -7.5}, {"pair": "Fe3–Fe3", "distance_Å": 3.01, "neighbours": 2, "spins": "parallel", "J_meV": -6.0}, {"pair": "Fe4–Fe4", "distance_Å": 3.01, "neighbours": 2, "spins": "parallel", "J_meV": -76.5}, {"pair": "Fe2–Fe3", "distance_Å": 3.12, "neighbours": 4, "spins": "opposed", "J_meV": -9.9}, {"pair": "Fe3–Fe4", "distance_Å": 3.25, "neighbours": 1, "spins": "parallel", "J_meV": -14.1}, {"pair": "Fe3–Fe4", "distance_Å": 3.41, "neighbours": 2, "spins": "opposed", "J_meV": -41.3}, {"pair": "Fe1–Fe4", "distance_Å": 3.36, "neighbours": 4, "spins": "opposed", "J_meV": -45.7}, {"pair": "Fe2–Fe4", "distance_Å": 3.53, "neighbours": 4, "spins": "opposed", "J_meV": -47.4}, {"pair": "Fe1–Fe3", "distance_Å": 3.57, "neighbours": 4, "spins": "opposed", "J_meV": -39.9}]}, "ground_state": {"method": "r²SCAN+U", "program": "dft", "energy_above_hull_meV_per_atom": 17, "magnetic_order": "antiferromagnetic"}, "notes_on_the_results": {"notes": ["In this calculation it is an insulator. The moments on O2 (0.16 μB), O3 (0.24 μB) and O4 (0.11 μB) count as induced, and not as spins. Induced moments are by Hirshfeld's partitioning.", "All of one atom's couplings add up to: Fe1 +321, Fe2 +207, Fe3 +152, Fe4 +93.7 meV. In such a sum each counts as positive where it favours this order. The model fades them out between 7 and 14 Å, and each sum is of the faded ones, though the chief couplings are given whole. In the model, parallel spins lie 244 meV per spin above this order, with the structure held.", "Cooled in UppASD, the model ends in a spiral or canted state, 3.1 meV per spin below this order. That gain is 3.5% of the cooled state's energy. In that state the Fe4–Fe4 pairs at 3.01 Å that are parallel in this order have a mean cosine of +0.15, and the Fe2–Fe4 pairs at 3.53 Å that are opposed in this order have a mean cosine of −0.76.", "In a classical Monte Carlo (UppASD) the cooled state orders at 391 K, against 721 K in mean field. Since that state isn't the collinear order that was calculated, neither of its temperatures is given as a value. Couplings from small turns may not hold so far from the calculated order, so they suggest only that turning some spins would lower it.", "The response is on a k-mesh of 108 points, with a smearing of 0.05 eV.", "For Cr, Mn, Fe and Ni, r²SCAN's couplings are usually too strong (judging by Alaei et al., arXiv:2504.15764). Classical spins order too low, which partly hides that in the temperature.", "The remaining notes are on the crystal's structure and ground state.", "The crystal's relaxation moved far from the starting structure."]}, "run_times": {"this_property": ["r²SCAN single point (36 atoms, 60 k-points, spin-polarised, light settings): 10 s on 16 vCPUs (AMD EPYC).", "r²SCAN single point with exchange couplings (36 atoms, 108 k-points, spin-polarised): 18 min on 16 vCPUs (Intel Xeon).", "UppASD, classical Heisenberg Monte Carlo temperature scan with the model's ground state (12 spins and 2,184 couplings per cell, supercells of some thousands of spins): 4.2 min on 2 vCPUs (AMD EPYC).", "Together these used 5.1 vCPU-hours."]}}